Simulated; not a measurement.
{"material": "amorphous Al₀.₆B₀.₄O₁.₅ on GaN", "family": "amorphous insulators on GaN and silicon carbide", "design": {"channel": "GaN", "host": "Al", "guest": "B", "share": 0.4, "nitrogen": 0}, "what": "one cell of amorphous Al₀.₆B₀.₄O₁.₅", "formula": "Al30B20O75", "method": "Quenched from the melt with the learned potential PET-MAD, which also gave the vibrations, and relaxed with its cell in r²SCAN (our DFT code). The gap with vibrations is from one snapshot, so its difference from the gap at rest is noisy. A gap is at Γ. It passes over one filled level for every 20 anions, and up to as many empty ones that are spread over fewer than ten atoms. The optical permittivity is from r²SCAN in VASP.", "check_against_measurements": {"summary": "Barriers for holes were compared with 18 photoemission values from three groups, mostly of simple oxides on GaN. A change of insulator within one group's values was 0.63 eV off, against 1.03 eV for predicting no change, but among the metal oxides alone it was hardly better than predicting no change. Barriers for electrons failed the same check (1.6 eV off, no better than no change), and oxynitrides, the interface's own dipole and the other properties are unchecked.", "properties": {"barrier for holes": {"bar": "missed, with an error in a change of 0.63 eV, where 0.5 was allowed and predicting no change gives 1.03", "least_change_taken_as_resolved": "0.65 eV"}}, "failed": {"barrier for electrons": "an error in a change of 1.63 eV, against a bar of 0.50 and 1.60 for predicting no change"}}, "known_limit": "Against 12 measured cases on GaN and SiC, ten of this method's conduction edges were within about 0.8 eV, as often high as low. MgO's was about 3 eV too low, and that of an oxide of Al and Ti 1.5 eV too high. So a change in the barrier for electrons between insulators was no better than predicting none.", "caveats": ["By our own rule, a cell is partly crystallised if its cations' strongest Bragg peak is over half a perfect crystal's. Glassy ones have 0.15 to 0.4 of it, and some lie between.", "The hybrid's gaps of these glasses can miss those of real films by about 2 eV either way. Silica's is 9.9 eV against a measured 8.9 (Afanas'ev and Stesmans, 2000), and MgO's barriers on GaN are 2.3 eV for holes and 0.1 for electrons, against a measured 1.2 and 2.8 (Supardan and colleagues, 2019)."], "quench_ps": 13.8, "partly_crystallised": false, "density_g_cm3": 2.292, "optical_permittivity_zz": 2.283, "gap_ev": {"r2scan": 4.793, "hse06": 5.878, "dielectric_dependent_pbe0": 8.522, "dielectric_dependent_pbe0_with_vibrations": 8.593}, "cations": {"Al": {"anions_around": 4.367, "median_bond_angstrom": 1.802}, "B": {"anions_around": 2.95, "median_bond_angstrom": 1.367}}, "largest_force_left_ev_angstrom": 0.039, "structure_from_learned_potential": {"lattice_angstrom": [[11.77, 0.0, 0.0], [0.0, 11.77, 0.0], [0.0, 0.0, 11.77]], "sites_fractional": [["O", 0.7257, 0.4457, 0.0156], ["O", 0.2065, 0.5722, 0.826], ["O", 0.8813, 0.0874, 0.0414], ["O", 0.2944, 0.8618, 0.1427], ["Al", 0.6125, 0.4723, 0.2368], ["O", 0.6144, 0.9456, 0.7088], ["Al", 0.2172, 0.6637, 0.9555], ["O", 0.1428, 0.1567, 0.2982], ["Al", 0.0795, 0.357, 0.0698], ["O", 0.4954, 0.2716, 0.699], ["O", 0.9387, 0.3636, 0.3275], ["O", 0.3217, 0.9871, 0.9568], ["Al", 0.1011, 0.0977, 0.1633], ["O", 0.1507, 0.0928, 0.9436], ["Al", 0.9014, 0.4899, 0.2401], ["O", 0.3713, 0.374, 0.8266], ["Al", 0.1633, 0.6207, 0.253], ["Al", 0.4017, 0.8671, 0.013], ["Al", 0.2654, 0.4504, 0.8866], ["Al", 0.5331, 0.1856, 0.5871], ["B", 0.0001, 0.5302, 0.6146], ["B", 0.4888, 0.6406, 0.5917], ["B", 0.5154, 0.8688, 0.1799], ["Al", 0.3329, 0.8928, 0.8179], ["O", 0.0531, 0.54, 0.2989], ["Al", 0.6687, 0.7667, 0.0564], ["B", 0.853, 0.7354, 0.1908], ["O", 0.1181, 0.4107, 0.9339], ["Al", 0.1181, 0.0303, 0.8086], ["O", 0.2917, 0.5341, 0.0134], ["O", 0.478, 0.8832, 0.8757], ["Al", 0.2246, 0.2882, 0.299], ["O", 0.7492, 0.4426, 0.2938], ["O", 0.5199, 0.787, 0.0948], ["B", 0.4764, 0.8078, 0.3764], ["O", 0.4256, 0.0933, 0.3294], ["B", 0.8329, 0.7836, 0.6799], ["Al", 0.9869, 0.7987, 0.883], ["O", 0.8672, 0.7441, 0.7975], ["O", 0.2532, 0.0838, 0.5057], ["O", 0.9079, 0.5147, 0.8878], ["O", 0.756, 0.7935, 0.1694], ["B", 0.9283, 0.1881, 0.0271], ["Al", 0.8009, 0.3122, 0.3538], ["O", 0.5042, 0.5328, 0.3174], ["O", 0.0763, 0.9534, 0.4163], ["O", 0.443, 0.0556, 0.5919], ["O", 0.1765, 0.3626, 0.4126], ["O", 0.8942, 0.2723, 0.958], ["O", 0.6757, 0.1306, 0.5982], ["O", 0.7948, 0.7014, 0.6093], ["Al", 0.3432, 0.004, 0.2196], ["B", 0.6754, 0.2162, 0.1814], ["O", 0.5035, 0.2342, 0.4494], ["O", 0.6535, 0.1423, 0.0955], ["O", 0.1796, 0.7652, 0.2897], ["O", 0.8544, 0.6241, 0.2112], ["O", 0.625, 0.5765, 0.1296], ["O", 0.2495, 0.0823, 0.1202], ["B", 0.4367, 0.2096, 0.3602], ["O", 0.704, 0.5528, 0.7576], ["B", 0.2203, 0.7844, 0.1777], ["Al", 0.3007, 0.1043, 0.6465], ["B", 0.5034, 0.3158, 0.1146], ["O", 0.9558, 0.7945, 0.186], ["B", 0.563, 0.1503, 0.0178], ["O", 0.2559, 0.0062, 0.7478], ["O", 0.7577, 0.2079, 0.2573], ["Al", 0.0566, 0.5423, 0.8577], ["O", 0.7616, 0.0292, 0.8375], ["O", 0.7204, 0.6473, 0.9733], ["O", 0.473, 0.875, 0.4756], ["O", 0.923, 0.8747, 0.0026], ["O", 0.0501, 0.9631, 0.1422], ["O", 0.8603, 0.1293, 0.6305], ["O", 0.0424, 0.115, 0.7164], ["B", 0.2422, 0.0553, 0.0003], ["O", 0.3097, 0.5638, 0.2614], ["Al", 0.6067, 0.965, 0.864], ["Al", 0.7564, 0.0134, 0.6904], ["Al", 0.1162, 0.0915, 0.4379], ["B", 0.3187, 0.757, 0.5955], ["O", 0.5562, 0.0915, 0.9241], ["O", 0.3676, 0.8336, 0.6764], ["O", 0.8381, 0.8939, 0.6568], ["Al", 0.3191, 0.4655, 0.1407], ["B", 0.9832, 0.1383, 0.6229], ["O", 0.3025, 0.7801, 0.9228], ["Al", 0.8002, 0.6115, 0.8447], ["O", 0.9832, 0.4905, 0.5178], ["O", 0.3733, 0.6538, 0.5826], ["Al", 0.8117, 0.9812, 0.9679], ["O", 0.0613, 0.678, 0.9311], ["O", 0.3022, 0.9345, 0.3486], ["O", 0.0292, 0.2134, 0.0954], ["Al", 0.5103, 0.8749, 0.6297], ["B", 0.7757, 0.1851, 0.5661], ["O", 0.5408, 0.8528, 0.2908], ["Al", 0.0501, 0.426, 0.4011], ["O", 0.4781, 0.2292, 0.0456], ["O", 0.415, 0.7102, 0.361], ["B", 0.6891, 0.551, 0.0398], ["O", 0.3716, 0.2817, 0.2983], ["O", 0.5578, 0.7309, 0.6355], ["B", 0.39, 0.2955, 0.7422], ["O", 0.6884, 0.8909, 0.9748], ["Al", 0.672, 0.6205, 0.6351], ["O", 0.5994, 0.3137, 0.1874], ["O", 0.5561, 0.5536, 0.5632], ["O", 0.9551, 0.4358, 0.1063], ["Al", 0.1847, 0.8597, 0.409], ["O", 0.0709, 0.8944, 0.82], ["O", 0.0179, 0.567, 0.7113], ["Al", 0.8645, 0.4119, 0.9858], ["Al", 0.3824, 0.0114, 0.4531], ["O", 0.4682, 0.967, 0.1394], ["O", 0.7858, 0.2695, 0.4935], ["O", 0.2319, 0.7885, 0.5296], ["B", 0.9761, 0.8817, 0.1135], ["O", 0.2012, 0.3682, 0.1638], ["O", 0.1862, 0.6912, 0.1151], ["O", 0.2975, 0.2378, 0.7007], ["O", 0.4528, 0.4163, 0.1207], ["O", 0.0239, 0.1699, 0.5212], ["B", 0.4163, 0.6014, 0.3155]]}, "structure_after_r2scan": {"lattice_angstrom": [[11.845, -0.228, -0.444], [-0.228, 11.804, 0.133], [-0.444, 0.133, 11.553]], "sites_fractional": [["O", 0.7207, 0.4479, 0.0255], ["O", 0.1858, 0.5745, 0.8143], ["O", 0.8836, 0.0766, 0.0525], ["O", 0.3046, 0.8629, 0.1408], ["Al", 0.6244, 0.4801, 0.2362], ["O", 0.6076, 0.9414, 0.7113], ["Al", 0.2119, 0.6653, 0.9469], ["O", 0.1434, 0.1537, 0.2813], ["Al", 0.0778, 0.357, 0.0684], ["O", 0.4815, 0.2863, 0.7055], ["O", 0.9476, 0.3855, 0.3663], ["O", 0.3268, 0.9905, 0.9534], ["Al", 0.1122, 0.0935, 0.1404], ["O", 0.157, 0.0929, 0.9357], ["Al", 0.9185, 0.4909, 0.2478], ["O", 0.3542, 0.3856, 0.8203], ["Al", 0.1837, 0.6178, 0.2481], ["Al", 0.4052, 0.8705, 0.0153], ["Al", 0.2506, 0.4553, 0.8781], ["Al", 0.5266, 0.2005, 0.6006], ["B", 0.0413, 0.5309, 0.6221], ["B", 0.4559, 0.6285, 0.6054], ["B", 0.524, 0.8738, 0.1904], ["Al", 0.328, 0.8965, 0.8142], ["O", 0.0773, 0.5339, 0.2952], ["Al", 0.6658, 0.7558, 0.0657], ["B", 0.8662, 0.7324, 0.1907], ["O", 0.1057, 0.412, 0.9296], ["Al", 0.1162, 0.029, 0.7983], ["O", 0.2888, 0.5369, 0.0063], ["O", 0.4747, 0.8878, 0.8761], ["Al", 0.2321, 0.2811, 0.2918], ["O", 0.7616, 0.4537, 0.2987], ["O", 0.5239, 0.7916, 0.1057], ["B", 0.484, 0.8092, 0.3902], ["O", 0.4327, 0.0956, 0.3378], ["B", 0.8062, 0.7827, 0.6734], ["Al", 0.9801, 0.7967, 0.8745], ["O", 0.8558, 0.7372, 0.7881], ["O", 0.2444, 0.0816, 0.4967], ["O", 0.8968, 0.5126, 0.8992], ["O", 0.7664, 0.784, 0.1774], ["B", 0.9196, 0.1824, 0.0286], ["Al", 0.8092, 0.3281, 0.3745], ["O", 0.5243, 0.5408, 0.3154], ["O", 0.0706, 0.9485, 0.3893], ["O", 0.4338, 0.073, 0.5979], ["O", 0.1932, 0.3439, 0.4109], ["O", 0.8659, 0.2649, 0.9673], ["O", 0.6686, 0.1466, 0.6209], ["O", 0.7483, 0.7075, 0.6032], ["Al", 0.3544, 0.0041, 0.2209], ["B", 0.6827, 0.2276, 0.1931], ["O", 0.5088, 0.2472, 0.4555], ["O", 0.6609, 0.1521, 0.1069], ["O", 0.1918, 0.7621, 0.2829], ["O", 0.8766, 0.62, 0.1963], ["O", 0.63, 0.5877, 0.1244], ["O", 0.2634, 0.0852, 0.1158], ["B", 0.4439, 0.2136, 0.362], ["O", 0.6963, 0.534, 0.7537], ["B", 0.2284, 0.7847, 0.1709], ["Al", 0.2933, 0.1096, 0.641], ["B", 0.5102, 0.3196, 0.1091], ["O", 0.9659, 0.7999, 0.1919], ["B", 0.573, 0.1562, 0.019], ["O", 0.2491, 0.0056, 0.7396], ["O", 0.7675, 0.2236, 0.274], ["Al", 0.0388, 0.5391, 0.8559], ["O", 0.7637, 0.0251, 0.8406], ["O", 0.718, 0.6484, 0.9659], ["O", 0.4742, 0.8742, 0.4891], ["O", 0.9248, 0.8654, 0.9972], ["O", 0.0751, 0.9525, 0.1238], ["O", 0.8527, 0.1214, 0.6183], ["O", 0.0412, 0.1124, 0.6988], ["B", 0.2518, 0.0573, 0.9949], ["O", 0.3271, 0.5628, 0.2578], ["Al", 0.607, 0.9664, 0.8685], ["Al", 0.7478, 0.0124, 0.6906], ["Al", 0.1069, 0.0863, 0.4191], ["B", 0.2988, 0.7547, 0.596], ["O", 0.5676, 0.0932, 0.9267], ["O", 0.3563, 0.8319, 0.6759], ["O", 0.8199, 0.8937, 0.6529], ["Al", 0.3278, 0.4648, 0.1354], ["B", 0.9739, 0.1277, 0.6024], ["O", 0.2992, 0.7829, 0.9192], ["Al", 0.7912, 0.6049, 0.8422], ["O", 0.094, 0.5144, 0.5352], ["O", 0.343, 0.6486, 0.5889], ["Al", 0.8144, 0.969, 0.9731], ["O", 0.0556, 0.677, 0.923], ["O", 0.3033, 0.936, 0.3484], ["O", 0.0336, 0.2104, 0.0774], ["Al", 0.5036, 0.8539, 0.6455], ["B", 0.7664, 0.194, 0.5775], ["O", 0.5466, 0.858, 0.3064], ["Al", 0.0854, 0.43, 0.411], ["O", 0.4893, 0.2342, 0.035], ["O", 0.4303, 0.7052, 0.3737], ["B", 0.69, 0.5547, 0.0368], ["O", 0.3777, 0.2791, 0.2885], ["O", 0.5314, 0.7095, 0.6656], ["B", 0.3758, 0.3051, 0.7407], ["O", 0.6874, 0.884, 0.9809], ["Al", 0.6419, 0.6079, 0.6383], ["O", 0.6045, 0.3203, 0.1928], ["O", 0.5163, 0.5462, 0.566], ["O", 0.9561, 0.4205, 0.1175], ["Al", 0.1796, 0.8612, 0.3957], ["O", 0.0636, 0.8943, 0.8136], ["O", 0.9812, 0.5413, 0.7054], ["Al", 0.8527, 0.4057, 0.9953], ["Al", 0.3792, 0.016, 0.4598], ["O", 0.4776, 0.9713, 0.1456], ["O", 0.777, 0.2868, 0.5126], ["O", 0.2129, 0.7881, 0.5249], ["B", 0.9895, 0.8759, 0.1084], ["O", 0.2067, 0.3696, 0.1588], ["O", 0.1933, 0.6905, 0.107], ["O", 0.2843, 0.2402, 0.697], ["O", 0.4566, 0.4165, 0.111], ["O", 0.0059, 0.1513, 0.4952], ["B", 0.4345, 0.6024, 0.3183]]}, "run_times": ["r²SCAN and HSE06 on the channel's crystal in our DFT code (4 atoms): 11 s on 16 vCPUs (Intel Xeon).", "melt, quench and vibrations of the glass with PET-MAD, 6 runs (125 atoms): 1,230 to 2,895 s each on 4 vCPUs (AMD EPYC, Intel Xeon).", "r²SCAN relaxation of the glass in our DFT code, 6 runs (125 atoms): 151 to 278 s each on 16 vCPUs (AMD EPYC).", "levels of the glass in our DFT code, once with HSE06 and twice with dielectric-dependent PBE0, 6 runs (125 atoms): 172 to 465 s each on 16 vCPUs (AMD EPYC, Intel Xeon).", "melt and quench of the insulator on the channel with PET-MAD, 10 runs (307 atoms): 776 to 2,250 s each on 16 vCPUs (AMD EPYC, Intel Xeon).", "r²SCAN relaxation of the stack in our DFT code, 10 runs (397 atoms): 310 to 923 s each on 16 vCPUs (AMD EPYC)."]}